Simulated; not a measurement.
{"formula": "Tl4YNp3S8", "space_group": "R-3m", "property": "orbital make-up of the electronic states", "method": {"name": "r²SCAN+rVV10, with Löwdin's projections of the states", "program": "our DFT code", "known_error": "In our tests on 61 crystals, our DFT code and VASP agreed within 0.05 eV on a centre and 1 point on a share nine times in ten, but another choice of orbitals often changes a share by 10 to 60% of itself, and typically moves a centre by 0.1 eV, or by 0.3 for an early metal's d and 0.7 for a metal's p."}, "notes": ["Our DFT code projects the states on free atoms' orbitals, made orthogonal by Löwdin's method, and our own script averages over energy, so counts and shares are approximate.", "A shell's centre is the mean energy of the middle 80% of its filled states, over all its element's atoms, and its marks are the means around their 10% and 90% points. Its count includes its share of the bonds, so a formally empty shell has one too.", "Energies are from the valence-band top, and states are counted down to −12 eV, or −17 for Tl 6s, Tl 6p, Y 4d, Np 6d and S 3p. A shell may have gaps between its marks, so its centre is a mean and needn't be a level. Weight in a distant band can pull a mark far out, and the centre too.", "In reality the 5f states of Np are much changed by spin–orbit coupling and by correlation, which are left out, so their figures are only a rough guide.", "The shares of the highest filled and the lowest empty state are means over any states that are degenerate with them. Those within 0.3 eV can differ, since a flatter band nearby can outweigh that state.", "The rest of the states lies in shells that aren't named, such as most elements' outer s, or in no orbital, as between the atoms. Most metals' empty p shells aren't projected on, so their neighbours' counts and shares take in part of that weight.", "The d shells of Y and Np are wide enough to take in part of the neighbours' states, so their weight in the filled states can be too high.", "These states are calculated without spin–orbit coupling, which would split Tl 6p, and could mix or swap the make-up of the band edges.", "The remaining notes are on the crystal's structure and ground state.", "A partly filled 5f shell has several states in r²SCAN, and a calculation can end in one that is up to 0.1 eV per atom above the lowest, with another gap and another ranking of the magnetic orders.", "The ground state's moments on neptunium are the spins alone, without the orbital moments that spin–orbit coupling brings. The real moments on neptunium, and their order, may be quite different, or they may vanish.", "r²SCAN puts the filled 5f levels of neptunium too high and the empty ones too low, so the real gap may be much wider than r²SCAN's.", "The ground state's band edges weren't searched for again with spin–orbit coupling, so its gap with that may be too wide. The ground state's two gaps alone don't show whether spin–orbit coupling has inverted the bands.", "With spin–orbit coupling a gap in r²SCAN+rVV10 is usually too narrow, unless the bands are inverted, so it needn't be nearer the real one than the gap without.", "r²SCAN+rVV10 can choose the wrong magnetic order, or give one to a crystal that really has none."], "caution": "The crystal's structure or ground state is in some doubt; see the notes after the results.", "values": {"filled_shells": {"Tl 6s": {"electrons_per_atom": 1.9, "centre_eV": -5.37, "lower_mark_eV": -6.9, "upper_mark_eV": -2.2}, "Tl 6p": {"electrons_per_atom": 0.9, "centre_eV": null, "lower_mark_eV": null, "upper_mark_eV": -2.7}, "Y 4d": {"electrons_per_atom": 1.7, "centre_eV": null, "lower_mark_eV": null, "upper_mark_eV": -2.0}, "Np 6d": {"electrons_per_atom": 2.0, "centre_eV": null, "lower_mark_eV": null, "upper_mark_eV": -2.2}, "Np 5f": {"electrons_per_atom": 4.2, "centre_eV": -0.77, "lower_mark_eV": -2.3, "upper_mark_eV": -0.4}, "S 3p": {"electrons_per_atom": 4.6, "centre_eV": -3.43, "lower_mark_eV": -5.0, "upper_mark_eV": -2.3}}, "shares_within_0.3_eV_of_the_valence_band_top_percent": {"Np 5f": 77, "S 3p": 16, "Np 6d": 3, "Tl 6p": 1, "Y 4d": 1, "the rest": 1}, "shares_within_0.3_eV_of_the_conduction_band_bottom_percent": {"Np 5f": 50, "Np 6d": 16, "Tl 6p": 16, "S 3p": 7, "Y 4d": 5, "the rest": 6}, "shares_of_the_highest_filled_state_percent": {"Np 5f": 75, "S 3p": 22, "Tl 6p": 1, "the rest": 1}, "shares_of_the_lowest_empty_state_percent": {"Np 6d": 54, "Y 4d": 22, "S 3p": 13, "the rest": 11}}, "structure": {"cell": {"a": 8.177, "c": 22.199}, "sites": [["Tl", "3a", 0, 0, 0], ["Tl", "9e", 0.5, 0, 0], ["Y", "3b", 0, 0, 0.5], ["Np", "9d", 0.5, 0, 0.5], ["S", "6c", 0, 0, 0.2342], ["S", "18h", 0.1695, 0.8305, 0.0994]], "relaxed_in": "r²SCAN+rVV10", "starting_structure": "a calculated one from the Alexandria database"}, "ground_state": {"method": "r²SCAN+rVV10", "program": "our DFT code", "energy_above_hull_meV_per_atom": 5, "magnetic_order": "antiferromagnetic", "kind_of_order_is_decided_in_this_method": false}, "notes_on_the_results": {"notes": ["Part of Tl 6p lies far down, among the s bands, which pull its lower mark down to −13.1 eV, and can pull its centre too, which comes out at −5.38 eV, so neither is given as a value.", "Part of Y 4d lies far down, among the s bands, which pull its lower mark down to −12.4 eV, and can pull its centre too, which comes out at −4.44 eV, so neither is given as a value.", "Part of Np 6d lies far down, among the s bands, which pull its lower mark down to −13.3 eV, and can pull its centre too, which comes out at −5.11 eV, so neither is given as a value.", "The remaining notes are on the crystal's structure and ground state.", "The magnetic order is undecided, since the lowest states are too close to rank with confidence.", "The gap depends on the order: in r²SCAN+rVV10 and on the same k-points, another state, with a net moment of 12.0 μB per formula unit, has a gap that is 0.08 eV narrower."]}, "run_times": {"this_property": ["Our DFT code, r²SCAN+rVV10 single point with density of states (32 atoms, 5×5×5 k-mesh, 8×8×8 k-mesh for the density of states, spin-polarised): 13 min on 32 vCPUs (Intel Xeon)."]}}